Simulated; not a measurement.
{"film": "hydrogenated amorphous silicon carbide (SiC:H) with 42% H", "gas": "He", "method": "Plane-wave PAW DFT in VASP 6.6.1, at Γ, in fixed periodic cells with one neutral molecule or atom of the gas. The learned potential PET-MAD-S 1.6, with D3, proposed the sites and paths, and chose the optimiser's steps. Any structure here was then relaxed on r²SCAN+rVV10's own forces, with a cutoff of 400 eV and VASP's standard PAW datasets for most non-metals. Those settings also gave the vibrations, and leave multiple bonds such as N₂'s about 1% too long. Energies are single points at those structures, with more accurate datasets and a cutoff of 600 eV, in r²SCAN+rVV10, rev-vdW-DF2, PBE0-D3(BJ) and r²SCAN. The last lacks long-range dispersion, and any of them may prefer another site or path than the first's. Spin is assumed to be absent. Energies have no zero-point or thermal term, unless they say so.", "cells": "The film is modelled by 5 periodic cells, with no surface, which were chosen from 12 for a low energy and a wide gap. Each was built from chosen groups, with no dangling bond, by Wooten, Winer and Weaire's bond switching on our own rough springs, at a chosen 1.95 g/cm³, so its chemistry is assumed, and a deposited film has more defects. The learned potential PET-MAD-S 1.6 then relaxed each, with or without a brief anneal, and kept whichever of 70 or more local disturbances lowered it, and r²SCAN+rVV10 relaxed it to zero stress. This case tried 5 of them, with their atoms relaxed again in VASP.", "check_against_measurements": "This case has no verdict of its own. r²SCAN+rVV10's medians, with zero-point energy, were compared with measurements by marks that were set beforehand. For He, Ne, H₂, O₂, Ar and N₂ in plain, melt-quenched amorphous SiO₂ they're 0.07 eV from silica glass's heats of solution on average, and five bind too strongly. That passes the mark of 0.1 eV, but is 64% of their mean size, so it shows little more than that they're small. SiO₂ of ordinary density that was built by bond switching does the same.", "known_errors": "These are in r²SCAN+rVV10, with percentages of the values' mean size. A case's cells scatter by 0.12 eV (33%) on average, as a standard deviation, so a median of five is itself rough. In cells of 22 films, nearly all of light elements, eight k-points, relaxing at the final settings, or single points in a second code (our DFT code) each moved the value by at most 0.006 eV (under 2%) on average, as did eight copies of the cell with one molecule, in the learned potential. A harder search from another seed found a site more than 0.05 eV lower in 1 of 30 cells, by 0.38 eV (57% of that one).", "film_alone": {"atoms_in_a_cell": {"Si": 40, "C": 44, "H": 60}, "density_g_per_cm3": 1.96, "median_gap_at_Γ_eV": {"r²SCAN+rVV10": 3.07, "rev-vdW-DF2": 2.79, "PBE0-D3(BJ)": 4.47, "r²SCAN": 3.1}}, "definitions": "A cell's energy of solution is that of moving one molecule or atom from the vacuum to the lowest site found in that cell, and is negative where it binds. The gas has to stay whole, with no new covalent bond, though it may bind to a metal's ion, and H₂O, NH₃, HF and H₂ to any cation. The potential relaxed it from dozens of starts in each cell, and r²SCAN+rVV10 from the lowest few of those. A real film also has rare sites that cells so small lack, which could hold the first of a gas more tightly. The gas's vibrations are harmonic, with the film held. One whose force constant is negative or under 0.05 eV/Å² is listed as soft, and is raised to that wherever it's used. The film's strain energy is that of its atoms as they stand, with the gas taken away, minus the relaxed film's. Two of the film's atoms count as bonded up to 0.33 Å beyond their covalent radii's sum, but not a metal to a metal, Si or Ge, nor two cations that only share an edge. A bond is listed as broken or made only if their distance also changes by more than 0.5 Å.", "cells_with_a_value": 5, "median_energy_of_solution_eV": {"r²SCAN+rVV10": -0.02, "rev-vdW-DF2": -0.02, "PBE0-D3(BJ)": -0.02, "r²SCAN": 0.04}, "methods_with_dispersion_agree": {"on_the_sign": true, "spread_eV": 0.0}, "r²SCAN+rVV10's_median_with_the_gas's_zero-point_energy_eV": 0.01, "by_cell": {"cell 1": {"energy_above_the_free_gas_eV": {"r²SCAN+rVV10": -0.02, "rev-vdW-DF2": -0.02, "PBE0-D3(BJ)": -0.02, "r²SCAN": 0.04}, "r²SCAN+rVV10": {"zero-point_energy_above_the_free_gas's_eV": 0.03, "gas's_wavenumbers_per_cm": [100, 130, 200], "nearest_contacts_Å": "He···H 2.44, He···H 2.46, He···H 2.50, He···H 2.61, He···H 2.69, He···H 2.71", "gas's_Bader_charge": -0.02, "from_its_centre_to_the_untouched_film's_nearest_atom_Å": 2.42, "film's_largest_move_Å": "H 0.03", "film's_strain_energy_eV": 0.0, "film's_bonds_changed": "none", "film's_atoms_within_4_Å_of_that_centre": "H -0.26 -2.33 0.67; H -0.03 0.91 -2.29; H 1.52 1.43 1.38; H -0.29 1.70 1.96; H -0.23 2.68 -0.10; H 2.25 -1.45 0.39; H 2.14 -0.29 -1.94; H 2.69 1.03 -0.88; H -0.77 -2.08 -2.24; C -1.21 -2.77 1.02; H -1.78 2.51 -0.84; Si 1.69 -0.66 2.67; Si -1.70 -1.46 2.33; C 2.20 1.05 2.15; C -0.14 -0.83 3.16; C -0.83 3.05 -0.95; H -2.32 1.04 -2.11; C -2.92 -0.29 1.57; C 2.48 -1.77 1.41; H 0.67 -1.21 -3.17; C 2.93 0.46 -1.79; H 1.51 -3.10 -0.40; C -1.03 1.88 2.74; Si 0.00 2.36 -2.58; Si -2.72 1.48 2.05; H 3.19 1.00 1.68; H 2.01 3.33 -0.13; Si -2.10 -3.22 -0.62; C -1.05 -3.14 -2.13; H 2.29 -2.84 1.52"}}, "cell 2": {"energy_above_the_free_gas_eV": {"r²SCAN+rVV10": 0.03, "rev-vdW-DF2": 0.03, "PBE0-D3(BJ)": 0.02, "r²SCAN": 0.08}, "r²SCAN+rVV10": {"zero-point_energy_above_the_free_gas's_eV": 0.03, "gas's_wavenumbers_per_cm": [100, 180, 240], "nearest_contacts_Å": "He···H 2.13, He···H 2.45, He···H 2.55, He···H 2.55, He···H 2.59, He···H 2.69", "gas's_Bader_charge": -0.02, "from_its_centre_to_the_untouched_film's_nearest_atom_Å": 2.12, "film's_largest_move_Å": "H 0.06", "film's_strain_energy_eV": 0.0, "film's_bonds_changed": "none", "film's_atoms_within_4_Å_of_that_centre": "H -1.98 -0.77 -0.11; H 2.20 -0.84 -0.68; H -0.85 2.40 0.03; H 1.16 -0.10 2.27; H -0.99 -2.00 -1.32; H 0.08 1.11 2.45; H -0.43 1.53 -2.26; H 0.32 -1.47 -2.37; H -2.01 1.40 -1.54; C 1.91 -0.87 2.13; C -0.74 -1.75 -2.35; Si 0.38 2.94 0.67; H 1.38 -1.83 2.05; H 1.61 2.21 -1.42; Si 2.95 -0.73 0.60; H 1.24 -2.87 -0.31; C -1.48 1.33 -2.50; C 0.59 2.07 2.38; C -3.01 -1.14 0.01; H 1.48 0.44 -3.07; C 1.75 2.99 -0.66; Si -1.67 -0.38 -3.25; H -1.35 -2.14 2.67; H -0.83 -0.61 3.69; H -2.41 0.83 2.88"}}, "cell 3": {"energy_above_the_free_gas_eV": {"r²SCAN+rVV10": -0.02, "rev-vdW-DF2": -0.04, "PBE0-D3(BJ)": -0.03, "r²SCAN": 0.02}, "r²SCAN+rVV10": {"zero-point_energy_above_the_free_gas's_eV": 0.02, "gas's_wavenumbers_per_cm": ["soft", "soft", 160], "nearest_contacts_Å": "He···H 2.40, He···H 2.61, He···H 2.61, He···H 2.92, He···H 2.96, He···H 3.03", "gas's_Bader_charge": -0.01, "from_its_centre_to_the_untouched_film's_nearest_atom_Å": 2.37, "film's_largest_move_Å": "H 0.04", "film's_strain_energy_eV": 0.0, "film's_bonds_changed": "none", "film's_atoms_within_4_Å_of_that_centre": "H 0.62 2.23 -0.62; H -1.33 -2.23 0.29; H 0.82 -2.34 -0.83; H 0.54 -1.52 2.43; H -2.01 -1.70 -1.35; H 2.70 1.14 -0.77; H 0.12 2.91 0.87; H -1.73 2.23 -1.23; H 2.29 0.25 2.10; H 0.36 -1.03 -3.03; H -2.08 -0.31 -2.43; C 0.43 3.20 -0.15; H -1.36 0.48 2.89; H 2.40 -2.49 0.66; H 0.37 2.43 -2.54; C -2.50 -1.30 -2.25; C 1.43 -2.95 -1.51; H -3.63 0.50 -0.33; H 1.58 2.66 2.22; C 3.64 1.10 -0.20; H -2.05 -2.15 2.39; H 2.46 -2.65 -1.37; Si 3.33 1.20 1.63; Si -1.34 3.62 -0.83; H 1.90 1.69 -3.02"}}, "cell 4": {"energy_above_the_free_gas_eV": {"r²SCAN+rVV10": -0.04, "rev-vdW-DF2": -0.07, "PBE0-D3(BJ)": -0.05, "r²SCAN": 0.0}, "r²SCAN+rVV10": {"zero-point_energy_above_the_free_gas's_eV": 0.01, "gas's_wavenumbers_per_cm": ["soft", 60, 70], "nearest_contacts_Å": "He···H 2.89, He···H 2.98, He···H 3.02, He···H 3.02, He···H 3.02, He···H 3.05", "gas's_Bader_charge": -0.01, "from_its_centre_to_the_untouched_film's_nearest_atom_Å": 2.89, "film's_largest_move_Å": "H 0.01", "film's_strain_energy_eV": 0.0, "film's_bonds_changed": "none", "film's_atoms_within_4_Å_of_that_centre": "H -1.36 -1.33 -2.18; H 1.34 2.58 -0.64; H 2.02 -1.90 1.20; H 2.80 -0.78 -0.81; H -1.97 -2.29 -0.10; H -1.93 2.28 0.62; H 0.28 2.19 -2.15; H -0.76 -2.36 1.98; H 2.92 0.41 1.47; H 0.36 0.52 3.39; H 0.22 0.90 -3.33; H -2.29 1.06 -2.48; H -0.03 -3.60 -0.39; H 2.92 1.64 -1.40; H 2.03 -0.03 -3.06; C 0.05 1.98 -3.20; H 1.16 2.99 2.00; H 0.14 -0.80 -3.70; C -0.11 -2.81 2.73; H -3.18 0.79 2.21; C -2.05 -1.89 -2.81; C -2.03 3.37 0.60"}}, "cell 5": {"energy_above_the_free_gas_eV": {"r²SCAN+rVV10": 0.0, "rev-vdW-DF2": -0.01, "PBE0-D3(BJ)": -0.01, "r²SCAN": 0.04}, "r²SCAN+rVV10": {"zero-point_energy_above_the_free_gas's_eV": 0.02, "gas's_wavenumbers_per_cm": ["soft", 130, 190], "nearest_contacts_Å": "He···H 2.35, He···H 2.55, He···H 2.67, He···H 2.69, He···H 2.70, He···H 2.81", "gas's_Bader_charge": -0.02, "from_its_centre_to_the_untouched_film's_nearest_atom_Å": 2.31, "film's_largest_move_Å": "H 0.08", "film's_strain_energy_eV": 0.0, "film's_bonds_changed": "none", "film's_atoms_within_4_Å_of_that_centre": "H 2.14 -0.74 0.60; H -2.12 1.14 0.83; H -0.21 -1.05 -2.45; H 0.65 2.61 -0.15; H 0.97 2.04 1.48; H -1.50 1.21 -2.04; H 2.69 0.08 -0.98; H 1.69 -0.49 2.27; C -2.91 0.39 0.74; C 2.55 -0.69 1.61; C 1.31 2.73 0.71; H -2.80 -0.33 1.55; Si -0.81 -2.36 -2.09; Si -3.11 -0.28 -0.99; H -1.49 3.01 0.29; C 3.09 1.08 -1.19; C -2.52 -2.06 -1.27; C -2.60 1.11 -2.11; H 2.52 1.47 -2.04; H -1.33 -2.66 2.18; H 1.51 -3.20 -1.14; Si 3.07 2.27 0.24; H -0.07 2.56 -3.02; C 0.61 -3.56 -1.64"}}}, "run_times": ["r²SCAN+rVV10 relaxation and vibrations of the free gas, in VASP (1 atoms): 45 s on 16 vCPUs (AMD EPYC).", "single points in r²SCAN+rVV10, then rev-vdW-DF2, then r²SCAN, then PBE0-D3(BJ), in VASP, 16 runs (1 to 145 atoms): 185 to 1,477 s each on 16 vCPUs (AMD EPYC, Intel Xeon).", "r²SCAN+rVV10 relaxation of the film alone, in VASP, 6 runs (144 atoms): 176 to 287 s each on 16 vCPUs (AMD EPYC, Intel Xeon).", "the search for sites and paths with the learned potential PET-MAD-S 1.6, 5 runs (145 atoms): 1,780 to 2,945 s each on 16 vCPUs (AMD EPYC).", "r²SCAN+rVV10 relaxation of the gas at a site, in VASP, 20 runs (145 atoms): 144 to 455 s each on 16 vCPUs (AMD EPYC, Intel Xeon).", "r²SCAN+rVV10 search for the saddle at a top, in VASP, 10 runs (145 atoms): 292 to 615 s each on 16 vCPUs (AMD EPYC, Intel Xeon).", "r²SCAN+rVV10 relaxations from both sides of the highest top, in VASP, 5 runs (145 atoms): 691 to 1,544 s each on 16 vCPUs (AMD EPYC, Intel Xeon).", "single points in r²SCAN+rVV10, in VASP, 10 runs (144 atoms): 164 to 367 s each on 16 vCPUs (AMD EPYC, Intel Xeon).", "r²SCAN+rVV10 vibrations of the gas in the held film, in VASP, 10 runs (145 atoms): 310 to 525 s each on 16 vCPUs (AMD EPYC, Intel Xeon)."]}